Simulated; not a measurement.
{"material": "Fm-3m InTe(111) on Cmcm TiSi₂(021)", "family": "joints between two conductors", "design": {"substrate": "TiSi2 Cmcm", "film": "InTe", "fit": 1}, "method": "One abrupt interface between two stoichiometric slabs in vacuum, at 0 K, with the film strained to the substrate. Indices are on the axes of each space group's standard setting. Each crystal was relaxed beforehand in r²SCAN+rVV10 in VASP. The learned potential PET-MAD ranked its faces and endings, and with D3 chose the arrangement, and but for magnetic metals and some other magnets set the film's thinning and inner displacements and each slab's far face, which DFT holds as they are. r²SCAN+rVV10 in our DFT code (PAW, 480 eV, dipole correction) relaxed up to 6 Å on each side of the interface, and the same atoms of each slab alone, for up to three pairs of endings. The values are those of the pair with the highest work of separation less the cost of its two cuts, which is the potential's less what the bare slabs gain in DFT.", "check_against_measurements": {"summary": "The works were compared with published values for 30 pairs. The 6 pairs of solid elements, whose values rest on estimated surface energies, were 0.27 J/m² off (root mean square), but the 24 of a metal on a carbide, nitride or boride, mostly measured as liquid drops and then raised by 28% (the median by which the solid metals' calculated surface energies exceed their liquids' measured surface tensions), were 1.3 J/m² too high on average, and their differences hardly beat predicting none (1.15 against 1.26 J/m²). The work functions of 41 faces, nearly all of elements, were 0.31 eV off, and 0.11 eV too low on average. Works between other compounds, and the distance, are unchecked. About a fifth of the library was added after this comparison: most of its magnets, ordered alloys and semimetals, every crystal of over 24 atoms, and those with Pr, Nd or a noble gas.", "properties": {"work of separation": {"bar": "missed, with an error in a change of 1.18 J/m², against a bar of 0.45 and 1.44 for predicting no change", "least_change_taken_as_resolved": "1.45 J/m²"}, "contact potential": {"bar": "missed, with an error in a change of 0.41 eV, against a bar of 0.30 and 0.82 for predicting no change", "least_change_taken_as_resolved": "0.45 eV"}}}, "warnings": ["Nothing tests how far the two crystals would react in time, or whether this interface could be grown. Other faces, endings or oxygen contents can give very different values."], "substrate": {"formula": "TiSi2", "space_group": "Cmcm", "lattice_lengths_A": [3.522, 13.501, 3.563], "face": "(021)", "cells_in_the_ending": 1, "outer_planes_before_relaxing": "Si, Si at 0.4 Å, Ti₂ at 1.2 Å, Si at 1.9 Å", "on_the_relaxed_bare_face": "each element's outermost atom lies at a depth of 0.0 Å for Si and 1.0 Å for Ti", "bare_work_function_eV": 4.9}, "film": {"formula": "InTe", "space_group": "Fm-3m", "lattice_lengths_A": [6.197, 6.197, 6.197], "face": "(111)", "cells_in_the_ending": 1, "outer_planes_before_relaxing": "In, Te at 1.8 Å", "on_the_relaxed_bare_face": "each element's outermost atom lies at a depth of 0.0 Å for In and 1.8 Å for Te", "note": "The lattice lengths are the unstrained crystal's, and the bare levels the strained film's.", "bare_work_function_eV": 4.21}, "fit": "8 cells of InTe(111) on 5 of TiSi₂(021), with [12-3] along [51-2], in 134.4 Å² and 184 atoms; the film is strained by +0.6% and +0.5% in the plane and −0.5% along its normal", "values": {"work_of_separation_J_per_m2": 1.3, "shortest_distance_across_A": 2.7, "contact_potential_eV": -0.69}, "standard_errors": {}, "definitions": {"work_of_separation_J_per_m2": "The energy to part the interface into two relaxed slabs, with the film still strained.", "shortest_distance_across_A": "The shortest distance between an atom of the substrate and one of the film.", "contact_potential_eV": "The film's work function less the substrate's, on the bare faces that join."}, "search": ["the learned potential PET-MAD, with D3's dispersion, relaxed 32 placings of 2 pairs of endings, and has a work of separation of 1.39 J/m² for this one", "TiSi₂ ends, before relaxing and in one cell of its face, in Si, Si at 0.4 Å, Ti₂ at 1.2 Å, Si at 1.9 Å", "InTe ends, before relaxing and in one cell of its face, in In, Te at 1.8 Å"], "other_endings": ["in the same DFT with InTe ending in Te, In at 1.8 Å, which ranks 0.58 J/m² behind: contact potential +0.12 eV and work of separation 0.74 J/m², with a bare work function of 5.02 eV for InTe and Te–Si nearest across (its joined cell's furthest atom, of Te, moved 0.86 Å)"], "bonding": "shortest distance across 2.70 Å (In–Si, the film's atom first); contacts within 1.17 times their covalent radii and 0.7 Å of both atoms' shortest: In–Si 8.2 per nm² at 2.70–2.89 Å, In–Ti 6.7 per nm² at 2.83–3.17 Å", "structure": {"cell_A": [[-8.806, -7.633, 0.0], [8.806, -7.633, 0.0], [0.0, 0.0, 40.32]], "symbols": "Si Si Ti Ti Si Si Si Si Ti Ti Si Si Si Si Ti Ti Si Si Si Si Ti Ti Si Si Si Si Ti Ti Si Si Si Si Ti Ti Si Si Si Si Ti Ti Si Si Si Si Ti Ti Si Si Si Si Ti Ti Si Si Si Si Ti Ti Si Si Si Si Ti Ti Si Si Si Si Ti Ti Si Si Si Si Ti Ti Si Si Si Si Ti Ti Si Si Si Si Ti Ti Si Si Si Si Ti Ti Si Si Si Si Ti Ti Si Si Si Si Ti Ti Si Si Si Si Ti Ti Si Si Si Si Ti Ti Si Si Te In Te In Te In Te In Te In Te In Te In Te In Te In Te In Te In Te In Te In Te In Te In Te In Te In Te In Te In Te In Te In Te In Te In Te In Te In Te In Te In Te In Te In Te In Te In Te In", "substrate_atoms": 120, "positions_from_the_learned_potential_A": [[-1.76, -4.98, 7.38], [7.04, -9.11, 7.73], [-3.52, -6.59, 8.43], [-3.52, -3.35, 8.65], [5.28, -8.4, 9.25], [-1.76, -5.19, 9.68], [-1.76, -2.96, 10.48], [-3.52, -7.52, 10.88], [-3.52, -4.97, 11.55], [5.28, -9.29, 11.82], [-1.76, -6.73, 12.44], [-1.76, -3.61, 12.8], [7.04, -9.02, 13.64], [-3.52, -5.9, 13.98], [-3.52, -3.33, 14.62], [5.29, -7.66, 14.91], [-1.75, -5.1, 15.52], [-1.76, -2.01, 15.95], [-3.52, -7.43, 16.75], [-3.52, -4.27, 17.06], [5.29, -9.29, 17.74], [-1.77, -6.06, 17.94], [-1.84, -3.54, 18.62], [7.07, -7.56, 19.11], [1.76, -4.98, 7.38], [-7.04, -9.11, 7.73], [-0.0, -6.59, 8.43], [-0.0, -3.35, 8.65], [0.0, -0.77, 9.25], [1.76, -5.19, 9.68], [1.76, -2.96, 10.48], [0.0, -7.52, 10.88], [-0.0, -4.97, 11.55], [-0.0, -1.66, 11.82], [1.76, -6.73, 12.44], [1.76, -3.61, 12.8], [-7.04, -9.02, 13.64], [0.01, -5.9, 13.99], [0.0, -3.33, 14.64], [0.0, -0.03, 14.91], [1.76, -5.09, 15.55], [1.76, -2.02, 15.98], [-0.01, -7.42, 16.74], [-0.02, -4.26, 17.14], [-0.01, -1.66, 17.8], [1.72, -6.04, 17.96], [1.66, -3.51, 18.7], [-7.05, -7.7, 19.06], [-5.29, -4.98, 7.38], [3.52, -9.11, 7.73], [-7.05, -6.59, 8.43], [1.76, -10.99, 8.65], [1.76, -8.4, 9.25], [-5.28, -5.19, 9.68], [3.52, -10.59, 10.48], [-7.04, -7.52, 10.88], [1.76, -12.6, 11.55], [1.76, -9.29, 11.82], [-5.28, -6.73, 12.44], [3.52, -11.24, 12.8], [3.52, -9.02, 13.64], [1.76, -13.53, 13.99], [1.76, -10.96, 14.64], [1.76, -7.67, 14.91], [-5.29, -5.1, 15.52], [3.52, -9.65, 15.96], [-7.03, -7.42, 16.74], [1.79, -11.89, 17.14], [1.77, -9.3, 17.8], [-5.26, -6.06, 17.94], [3.61, -11.18, 18.63], [3.51, -7.56, 19.11], [5.28, -4.98, 7.38], [-3.52, -9.11, 7.73], [3.52, -6.59, 8.43], [3.52, -3.35, 8.65], [-5.28, -8.4, 9.25], [5.28, -5.19, 9.68], [-3.52, -10.59, 10.48], [3.52, -7.52, 10.88], [3.52, -4.97, 11.55], [-5.28, -9.29, 11.82], [5.28, -6.73, 12.44], [-3.52, -11.24, 12.8], [-3.52, -9.02, 13.64], [3.53, -5.89, 14.01], [3.52, -3.33, 14.65], [-5.28, -7.67, 14.9], [5.29, -5.08, 15.57], [-3.52, -9.66, 15.99], [3.51, -7.42, 16.77], [3.51, -4.25, 17.21], [-5.28, -9.29, 17.85], [5.29, -6.05, 17.98], [-3.52, -11.15, 18.74], [-3.52, -7.71, 19.09], [-0.0, -12.61, 7.38], [-0.0, -9.11, 7.73], [7.04, -6.59, 8.43], [-1.76, -10.99, 8.65], [-1.76, -8.4, 9.25], [-0.0, -12.82, 9.68], [-0.0, -10.59, 10.48], [7.05, -7.52, 10.88], [-1.76, -12.6, 11.55], [-1.76, -9.29, 11.82], [0.0, -14.36, 12.44], [-0.0, -11.24, 12.8], [0.0, -9.02, 13.64], [-1.76, -13.52, 14.01], [-1.76, -10.96, 14.65], [-1.76, -7.67, 14.9], [0.0, -12.72, 15.55], [-0.0, -9.65, 15.98], [7.06, -7.42, 16.77], [-1.74, -11.88, 17.21], [-1.76, -9.29, 17.85], [0.04, -13.68, 17.96], [0.1, -11.15, 18.7], [0.01, -7.7, 19.06], [0.89, -8.41, 32.94], [-1.31, -9.68, 31.57], [-1.31, -7.11, 29.48], [0.89, -8.39, 27.83], [-1.31, -9.66, 26.05], [-1.32, -7.09, 24.28], [0.76, -8.39, 22.39], [-1.44, -9.72, 20.72], [-1.31, -4.59, 32.94], [-3.51, -5.87, 31.57], [-3.51, -3.3, 29.48], [-1.31, -4.57, 27.83], [-3.51, -5.85, 26.05], [-3.51, -3.26, 24.25], [-1.19, -4.59, 22.38], [-3.52, -5.17, 20.39], [5.29, -8.41, 32.94], [3.09, -9.68, 31.57], [3.09, -7.11, 29.48], [5.29, -8.39, 27.83], [3.09, -9.66, 26.05], [3.11, -7.16, 24.23], [5.29, -8.49, 22.29], [2.89, -9.63, 20.77], [3.09, -4.59, 32.94], [0.89, -5.87, 31.57], [0.89, -3.3, 29.48], [3.09, -4.57, 27.83], [0.89, -5.85, 26.05], [0.87, -3.27, 24.28], [3.18, -4.55, 22.47], [1.03, -5.62, 20.71], [0.89, -0.77, 32.94], [-1.31, -2.05, 31.57], [7.49, -7.11, 29.48], [-7.92, -8.39, 27.83], [-1.31, -2.03, 26.05], [7.48, -7.16, 24.24], [-7.79, -8.39, 22.39], [-1.1, -2.0, 20.76], [-1.31, -12.22, 32.94], [5.29, -5.87, 31.57], [-3.51, -10.93, 29.48], [-1.31, -12.21, 27.83], [5.29, -5.85, 26.05], [-3.51, -10.86, 24.3], [-1.4, -12.18, 22.47], [5.29, -5.73, 20.77], [-3.52, -8.41, 32.94], [-5.72, -9.68, 31.57], [-5.72, -7.11, 29.48], [-3.51, -8.39, 27.83], [-5.71, -9.66, 26.05], [-5.7, -7.09, 24.28], [-3.51, -8.38, 22.4], [-5.58, -9.72, 20.73], [3.09, -12.22, 32.94], [0.89, -13.5, 31.57], [0.89, -10.93, 29.48], [3.09, -12.21, 27.83], [0.89, -13.48, 26.05], [0.91, -10.9, 24.28], [2.97, -12.23, 22.38], [0.76, -13.25, 20.7]], "relaxed_positions_A": [[-1.76, -4.98, 7.38], [7.04, -9.11, 7.73], [-3.52, -6.59, 8.43], [-3.52, -3.35, 8.65], [5.28, -8.4, 9.25], [-1.76, -5.19, 9.68], [-1.76, -2.96, 10.48], [-3.52, -7.52, 10.88], [-3.52, -4.97, 11.55], [5.28, -9.29, 11.82], [-1.76, -6.73, 12.44], [-1.76, -3.61, 12.8], [7.04, -9.02, 13.64], [-3.52, -5.89, 14.01], [-3.52, -3.3, 14.63], [5.28, -7.66, 14.95], [-1.75, -5.07, 15.56], [-1.76, -1.97, 15.97], [-3.52, -7.42, 16.82], [-3.52, -4.23, 17.1], [5.28, -9.23, 17.77], [-1.76, -6.02, 17.96], [-1.85, -3.49, 18.66], [7.07, -7.54, 19.15], [1.76, -4.98, 7.38], [-7.04, -9.11, 7.73], [-0.0, -6.59, 8.43], [-0.0, -3.35, 8.65], [0.0, -0.77, 9.25], [1.76, -5.19, 9.68], [1.76, -2.96, 10.48], [0.0, -7.52, 10.88], [-0.0, -4.97, 11.55], [-0.0, -1.66, 11.82], [1.76, -6.73, 12.44], [1.76, -3.61, 12.8], [-7.04, -9.02, 13.64], [0.01, -5.89, 14.02], [0.0, -3.3, 14.65], [-0.0, -0.03, 14.94], [1.76, -5.06, 15.59], [1.76, -1.99, 15.99], [-0.01, -7.41, 16.8], [-0.02, -4.21, 17.22], [-0.02, -1.61, 17.83], [1.73, -6.0, 17.99], [1.67, -3.46, 18.76], [-7.07, -7.74, 19.12], [-5.29, -4.98, 7.38], [3.52, -9.11, 7.73], [-7.05, -6.59, 8.43], [1.76, -10.99, 8.65], [1.76, -8.4, 9.25], [-5.28, -5.19, 9.68], [3.52, -10.59, 10.48], [-7.04, -7.52, 10.88], [1.76, -12.6, 11.55], [1.76, -9.29, 11.82], [-5.28, -6.73, 12.44], [3.52, -11.24, 12.8], [3.52, -9.02, 13.64], [1.75, -13.52, 14.02], [1.76, -10.93, 14.65], [1.76, -7.66, 14.94], [-5.29, -5.07, 15.56], [3.52, -9.61, 15.97], [-7.04, -7.41, 16.8], [1.79, -11.84, 17.22], [1.78, -9.24, 17.82], [-5.28, -6.02, 17.96], [3.61, -11.12, 18.66], [3.49, -7.54, 19.16], [5.28, -4.98, 7.38], [-3.52, -9.11, 7.73], [3.52, -6.59, 8.43], [3.52, -3.35, 8.65], [-5.28, -8.4, 9.25], [5.28, -5.19, 9.68], [-3.52, -10.59, 10.48], [3.52, -7.52, 10.88], [3.52, -4.97, 11.55], [-5.28, -9.29, 11.82], [5.28, -6.73, 12.44], [-3.52, -11.24, 12.8], [-3.52, -9.02, 13.64], [3.53, -5.88, 14.04], [3.52, -3.3, 14.67], [-5.28, -7.66, 14.94], [5.28, -5.06, 15.6], [-3.52, -9.62, 16.0], [3.51, -7.4, 16.82], [3.51, -4.19, 17.29], [-5.29, -9.23, 17.87], [5.28, -6.01, 18.02], [-3.52, -11.09, 18.82], [-3.52, -7.74, 19.17], [-0.0, -12.61, 7.38], [-0.0, -9.11, 7.73], [7.04, -6.59, 8.43], [-1.76, -10.99, 8.65], [-1.76, -8.4, 9.25], [-0.0, -12.82, 9.68], [-0.0, -10.59, 10.48], [7.05, -7.52, 10.88], [-1.76, -12.6, 11.55], [-1.76, -9.29, 11.82], [0.0, -14.36, 12.44], [0.0, -11.24, 12.8], [0.0, -9.02, 13.64], [-1.77, -13.52, 14.04], [-1.76, -10.93, 14.67], [-1.76, -7.66, 14.94], [-0.0, -12.7, 15.59], [-0.0, -9.62, 15.99], [7.06, -7.4, 16.82], [-1.74, -11.83, 17.29], [-1.75, -9.23, 17.87], [0.04, -13.64, 17.99], [0.09, -11.09, 18.76], [0.02, -7.73, 19.11], [0.89, -8.4, 33.03], [-1.31, -9.68, 31.66], [-1.31, -7.11, 29.57], [0.89, -8.38, 27.91], [-1.31, -9.66, 26.13], [-1.33, -7.06, 24.31], [0.78, -8.39, 22.44], [-1.46, -9.79, 20.76], [-1.32, -4.58, 33.03], [-3.51, -5.86, 31.66], [-3.52, -3.29, 29.57], [-1.31, -4.57, 27.91], [-3.51, -5.84, 26.13], [-3.51, -3.29, 24.3], [-1.24, -4.62, 22.36], [-3.52, -5.13, 20.33], [5.29, -8.4, 33.03], [3.09, -9.68, 31.66], [3.09, -7.11, 29.57], [5.29, -8.38, 27.91], [3.09, -9.66, 26.13], [3.11, -7.18, 24.3], [5.3, -8.47, 22.39], [2.86, -9.59, 20.78], [3.09, -4.58, 33.03], [0.89, -5.86, 31.66], [0.89, -3.29, 29.57], [3.09, -4.57, 27.91], [0.89, -5.84, 26.13], [0.85, -3.27, 24.31], [3.17, -4.61, 22.57], [1.05, -5.63, 20.74], [0.89, -0.77, 33.03], [-1.31, -2.04, 31.66], [7.49, -7.11, 29.57], [-7.92, -8.38, 27.91], [-1.31, -2.02, 26.13], [7.47, -7.18, 24.3], [-7.8, -8.39, 22.44], [-1.08, -1.96, 20.78], [-1.32, -12.22, 33.03], [5.29, -5.86, 31.66], [-3.52, -10.92, 29.57], [-1.31, -12.2, 27.91], [5.29, -5.84, 26.13], [-3.51, -10.81, 24.35], [-1.39, -12.24, 22.57], [5.29, -5.76, 20.84], [-3.52, -8.4, 33.03], [-5.72, -9.68, 31.66], [-5.72, -7.11, 29.57], [-3.51, -8.38, 27.91], [-5.72, -9.66, 26.13], [-5.7, -7.06, 24.31], [-3.52, -8.41, 22.4], [-5.57, -9.8, 20.76], [3.09, -12.22, 33.03], [0.89, -13.49, 31.66], [0.89, -10.92, 29.57], [3.09, -12.2, 27.91], [0.89, -13.47, 26.13], [0.93, -10.9, 24.31], [3.02, -12.26, 22.36], [0.73, -13.26, 20.74]], "largest_force_eV_per_A": 0.018}, "run_times": ["structure search with the learned potential PET-MAD and D3 (184 atoms): 353 s on 16 vCPUs (AMD EPYC).", "r²SCAN+rVV10 relaxation of a slab in our DFT code, 5 runs (64 to 184 atoms): 129 to 579 s each on 16 vCPUs (AMD EPYC, Intel Xeon).", "r²SCAN+rVV10 single point of a slab in our DFT code, 2 runs (184 atoms): 241 to 559 s each on 60 vCPUs (AMD EPYC, Intel Xeon).", "r²SCAN+rVV10 single point of a slab in our DFT code, 3 runs (64 to 120 atoms): 120 to 405 s each on 16 vCPUs (Intel Xeon)."]}